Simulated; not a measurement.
{"what": "The passage of one Ru atom through graphene with a single C vacancy, at 2% biaxial tension.", "series": ["Metals through graphene with a single C vacancy, at 2% biaxial tension (the metal changes)", "Ru through graphene with a single C vacancy, under biaxial tension (the strain changes)"], "method": "Plane-wave PAW DFT in our DFT code, with a smooth cutoff about 450 eV, Gaussian smearing of 0.05 eV, a dipole correction and a search for lower electronic states at each minimum and top. Structures, and every value that names no other method, are from r²SCAN+rVV10 on a shifted 2×2 k-mesh, at its own lattice constant. The values of HSE06+rVV10, rev-vdW-DF2, RPBE are single points at those structures, and not their own minima or saddles. HSE06's rVV10 has our DFT code's own fitted damping. RPBE has no dispersion. Each value under energies includes the change that r²SCAN+rVV10 gave on a shifted 4×4 k-mesh. The periodic cell is neutral, with one guest, and the sheet free-standing, with no substrate, metal film or field. Energies are static, with no zero-point or thermal terms, and with collinear spin and no spin–orbit coupling.", "search": "The learned potential PET-MAD-S 1.6 proposed the structures: it dropped the atom on up to ten spots of each face (or of one, where they're alike) and put it at 16 random places in the sheet, all within 2.3 Å of the defect's middle, and relaxed 9 ways through, of which 1 had its minima relaxed in DFT. The minima and tops given here were then relaxed in r²SCAN+rVV10, with every atom free and the cell fixed, the tops by a climbing elastic band. The atom was also dropped into the widest channel in r²SCAN+rVV10 itself. The path is the lowest over all those hops, which may be joined through copies by symmetry. Hops that looked far lower than the highest weren't climbed. No path was tried on which the atom stays behind in place of one of the sheet's, so a lower route may exist.", "lab_check": "The barriers are unchecked, as we found no measured one for a metal's passage through a known opening. Against related measurements, mostly on supported sheets or bulk crystals, r²SCAN+rVV10 missed two of our marks. Taking a top under the free atom's energy plus 0.3 eV as passable, it gave 4 of 5 reported outcomes (3 of them inferred with DFT's help), but not the only one that was blocked, Au at bilayer silica. For K on graphene it gave a binding 46% (0.46 eV) stronger, and a height just over 7% lower, than those on graphite, against marks of 25% and 7%. It met our marks on 6 bond lengths in graphene's holes (1.2% off on average; 4 are EXAFS fits of N-doped carbon powders) and on adatoms' sites and magnetism (5 of 6 right, but not Co's site).", "known_errors": "The search can miss a lower path or minimum. A second one, with other random starts and twice the effort, moved 5 of 58 random cases' barriers by over 0.1 eV: one down by 0.4 eV (53%), and four up by 8 to 14%. Another learned potential led DFT to a barrier over 0.1 eV lower in 2 of 27 (by 4 to 5%), and to such a deeper minimum in 1 of 28 (by 7% of its binding). Cells about twice as large moved 10 barriers by 0.05 eV on average (1.5% of their mean, but 45% of the smallest), and their binding energies by up to 7%, though the cases that depend most on the k-mesh weren't among them. In 4 cases VASP, on the same structures, differed by up to 0.02 eV in the barrier (at most 8%) and up to 0.13 eV in the binding energy (29% of that one).", "definitions": "A minimum counts if the guest has pulled none of the sheet's atoms from its place and lies within 3.1 Å of the defect's axis, or else only where no other was found. A landing is the lowest such one that an atom dropped from that side relaxed into, which can lie within the sheet, or at which the proposed paths stopped at over 0.5 Å from the middle on that side, if the way from there has the same top. A barrier is the path's top over that landing, so it leaves out the energy to get away again afterwards. The binding energy is the free atom's and the empty sheet's, less that of the deepest minimum that counts, which needn't lie on the path. A height is over the sheet's middle plane, as that lies about the atom. The solid metal is hcp Ru.", "empty_sheet": {"cell": "C71", "unstrained_lattice_constant_A": 2.455, "faces_are_alike": true, "widest_straight_channel_radius_to_the_nuclei_A": 1.55, "buckling_A": 0.01, "cell_moment_muB": {"r²SCAN+rVV10": 2.0, "HSE06+rVV10": 2.0, "rev-vdW-DF2": 2.0, "RPBE": 2.0}, "work_function_of_the_upper_face_eV": 4.54, "about": "This is the lowest form that was found from starts near the plain cut. One whose atoms have hopped to other sites could be lower.", "largest_move_as_the_opening_relaxed_A": 0.15}, "free_atom_moment_muB": {"r²SCAN+rVV10": 4.0, "HSE06+rVV10": 4.0, "rev-vdW-DF2": 4.0, "RPBE": 4.0}, "outcome": "In r²SCAN+rVV10 the opening holds the atom 7.3 eV more tightly than the perfect sheet does, so getting away costs more than passing.", "energies": {"barrier_from_above_eV": {"r²SCAN+rVV10": 3.07, "HSE06+rVV10": 3.09, "rev-vdW-DF2": 3.33, "RPBE": 3.56}, "binding_energy_eV": {"r²SCAN+rVV10": 8.96, "HSE06+rVV10": 8.9, "rev-vdW-DF2": 9.55, "RPBE": 8.51}, "top_over_the_free_atom_eV": {"r²SCAN+rVV10": -5.89, "HSE06+rVV10": -5.81, "rev-vdW-DF2": -6.21, "RPBE": -4.95}, "deepest_minimum_over_the_solid_metal_eV": {"r²SCAN+rVV10": -2.29}, "top_over_the_solid_metal_eV": {"r²SCAN+rVV10": 0.78}, "deepest_minimum_over_an_adatom_on_the_perfect_sheet_eV": {"r²SCAN+rVV10": -7.27, "HSE06+rVV10": -7.29, "rev-vdW-DF2": -7.48, "RPBE": -7.33}, "top_over_an_adatom_on_the_perfect_sheet_eV": {"r²SCAN+rVV10": -4.19, "HSE06+rVV10": -4.2, "rev-vdW-DF2": -4.15, "RPBE": -3.77}}, "agreement": {"barrier_from_above": "The 4 functionals span 0.49 eV (16% of r²SCAN+rVV10's value), and agree on the sign.", "binding_energy": "The 4 functionals span 1.04 eV (12% of r²SCAN+rVV10's value), and agree on the sign.", "top_over_the_free_atom": "The 4 functionals span 1.26 eV (21% of r²SCAN+rVV10's value), and agree on the sign."}, "rates": {"about": "log₁₀ of the passages a second of an atom at the upper landing, by Arrhenius's law with an assumed, and not calculated, attempt frequency of 10¹³ per second. It leaves out getting away on the far side, and the atom's leaving by easier ways.", "at_100_C": {"r²SCAN+rVV10": -28.5, "HSE06+rVV10": -28.7, "rev-vdW-DF2": -32.0, "RPBE": -35.1, "spread_in_decades": 6.6}, "at_400_C": {"r²SCAN+rVV10": -10.0, "HSE06+rVV10": -10.1, "rev-vdW-DF2": -11.9, "RPBE": -13.7, "spread_in_decades": 3.7}}, "landing_from_above": {"height_A": 1.15, "nearest_neighbours_A": {"C": [1.87, 1.87, 1.87]}, "guest_hirshfeld_moment_muB": 0.0, "guest_bader_charge_e": 0.64, "largest_move_of_a_sheet_atom_A": 0.38, "cell_moment_muB": {"r²SCAN+rVV10": 0.0, "HSE06+rVV10": 0.0, "rev-vdW-DF2": 0.0, "RPBE": 0.0}, "work_function_of_the_upper_face_eV": 4.03}, "top_of_the_path": {"height_A": 0.0, "nearest_neighbours_A": {"C": [1.77, 1.77, 1.77]}, "guest_hirshfeld_moment_muB": 0.88, "guest_bader_charge_e": 0.66, "largest_move_of_a_sheet_atom_A": 0.26, "cell_moment_muB": {"r²SCAN+rVV10": 1.0, "HSE06+rVV10": 1.0, "rev-vdW-DF2": 1.0, "RPBE": 1.01}, "about_the_moments": "On the finer k-mesh r²SCAN+rVV10 gives the cell 1.36 μB, so these moments, and the splitting of any levels, come partly from the coarser one.", "work_function_of_the_upper_face_eV": 4.67, "energy_of_bending_the_sheet_alone_eV": 1.25}, "path": {"about": "From above to below, in r²SCAN+rVV10, without the finer mesh. Energies count from the landing from above, and the images' include the smearing's entropy.", "steps": [{"minimum_eV": 0.0, "height_A": 1.15, "nearest_neighbours_A": {"C": [1.87, 1.87, 1.87]}}, {"hop": "climbed", "top_eV": 3.09, "images_height_A": [1.15, 0.92, 0.0, -0.93, -1.15], "images_eV": [0.0, 0.42, 3.09, 0.4, 0.0], "images_cell_moment_muB": [0.0, 0.0, 1.0, 0.0, 0.0]}, {"minimum_eV": 0.0, "height_A": -1.15, "nearest_neighbours_A": {"C": [1.87, 1.87, 1.87]}}], "crosses_this_far_from_the_axis_A": 0.0}, "structures": {"about": "Cartesian positions in Å, from r²SCAN+rVV10, of the guest and of 24 of the sheet's atoms about its way.", "cell": [[15.023, 0.0, 0.0], [-7.512, 13.01, 0.0], [0.0, 0.0, 14.0]], "empty": ["C 1.31 -0.76 0.00", "C -1.23 2.18 0.00", "C 0.05 1.59 0.00", "C -1.24 3.63 0.00", "C 1.23 -2.16 0.00", "C 2.50 -2.89 0.00", "C 2.49 0.01 0.00", "C 3.75 -0.72 0.00", "C 1.28 2.21 0.00", "C 2.52 1.47 0.00", "C 0.01 4.36 0.00", "C 1.27 3.66 0.00", "C 3.75 -2.16 0.00", "C 3.76 2.17 0.00", "C -3.77 -0.74 0.00", "C -3.77 -2.18 0.00", "C -2.53 -2.93 0.00", "C -2.50 -0.02 0.00", "C -1.35 -0.83 0.00", "C -3.74 2.16 0.00", "C -2.49 1.44 0.00", "C 0.00 -4.34 0.00", "C -1.28 -2.21 0.00", "C -0.01 -2.92 0.00"], "landing_from_above": ["Ru 0.00 0.00 1.35", "C 1.39 -0.80 0.37", "C -1.27 2.22 0.15", "C 0.00 1.60 0.38", "C -1.26 3.65 0.01", "C 1.29 -2.21 0.14", "C 2.53 -2.92 0.01", "C 2.56 -0.01 0.14", "C 3.79 -0.73 0.01", "C 1.27 2.22 0.14", "C 2.52 1.45 0.12", "C 0.00 4.36 -0.01", "C 1.26 3.65 0.01", "C 3.77 -2.18 -0.01", "C 3.76 2.17 0.00", "C -3.79 -0.73 0.01", "C -3.77 -2.18 -0.01", "C -2.53 -2.92 0.01", "C -2.56 -0.01 0.14", "C -1.39 -0.80 0.37", "C -3.76 2.17 0.01", "C -2.52 1.45 0.12", "C 0.00 -4.34 0.00", "C -1.29 -2.21 0.14", "C 0.00 -2.91 0.11"], "top_of_the_path": ["Ru 0.01 0.00 0.00", "C 1.54 -0.89 0.00", "C -1.30 2.28 0.00", "C 0.00 1.77 0.00", "C -1.28 3.70 0.00", "C 1.32 -2.27 0.00", "C 2.56 -2.96 0.00", "C 2.63 -0.01 0.00", "C 3.85 -0.74 0.00", "C 1.30 2.29 0.00", "C 2.54 1.47 0.00", "C 0.00 4.39 0.00", "C 1.28 3.70 0.00", "C 3.80 -2.19 0.00", "C 3.77 2.18 0.00", "C -3.84 -0.74 0.00", "C -3.80 -2.19 0.00", "C -2.56 -2.96 0.00", "C -2.63 -0.01 0.00", "C -1.53 -0.89 0.00", "C -3.77 2.18 0.00", "C -2.54 1.47 0.00", "C 0.00 -4.36 0.00", "C -1.33 -2.27 0.00", "C 0.00 -2.93 0.00"]}, "run_times": ["relaxation with r²SCAN+rVV10 in our DFT code (2 atoms): 4 s on 8 vCPUs (AMD EPYC).", "starting structures, relaxed by the learned potential PET-MAD-S 1.6 (71 atoms): 61 s on 4 vCPUs (AMD EPYC).", "r²SCAN+rVV10 relaxations in our DFT code, with searches for lower electronic states, 17 runs (71 to 72 atoms): 140 to 906 s each on 16 vCPUs (AMD EPYC, Intel Xeon).", "a search for resting places and paths, by the learned potential PET-MAD-S 1.6 (72 atoms): 418 s on 8 vCPUs (AMD EPYC).", "r²SCAN+rVV10 climbing elastic band in our DFT code, with a search for lower electronic states at its top, 2 runs (72 atoms): 852 to 1,507 s each on 16 vCPUs (AMD EPYC).", "single points in our DFT code, with searches for lower electronic states, by r²SCAN+rVV10, rev-vdW-DF2, RPBE, 4 runs (1 to 72 atoms): 30 to 628 s each on 16 vCPUs (AMD EPYC).", "HSE06+rVV10 single point in our DFT code, started from r²SCAN+rVV10's, with searches for lower electronic states, 4 runs (1 to 72 atoms): 23 to 42 s each on one H200.", "single points in our DFT code, with searches for lower electronic states, by r²SCAN+rVV10 (71 atoms): 223 s on 16 vCPUs (Intel Xeon).", "r²SCAN+rVV10 relaxation of the solid metal in our DFT code (2 atoms): 10 s on 8 vCPUs (AMD EPYC)."]}